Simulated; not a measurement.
{"fragment": "HCl", "formula": "HCl", "covered_by": "H*, 12 in the cell, or 10.8 a nm²", "face": "CoSi₂(111)", "about": "Part of a network of reactions for the thermal atomic layer deposition of CoSi2 on itself. The slab was cut from the crystal at rev-vdW-DF2's lattice (a = 5.349 Å), and is 10.7 Å thick, with its lowest 50% of atoms held and Si outermost. In rev-vdW-DF2 it had the lowest surface energy of 18 endings of 9 low-index faces that aren't polar, each in its smallest cell, at chemical potentials midway between those of the film's equilibria with its two neighbouring solids. In rev-vdW-DF2's tests of this slab with Cl, CO and an adatom, a finer k-mesh than the energies' moved an energy of adsorption by up to 0.02 eV (1.6%), a wider cell (where the site was the same) by 0.01 eV (1.2%), and more held layers by 0.09 eV (7.5%), where the percentages are of those energies' mean size.", "method": "Plane-wave PAW DFT in our DFT code. rev-vdW-DF2 made the structures and vibrations, from starts that learned potentials proposed, and r²SCAN+rVV10, optB88-vdW and RPBE are single points on those structures. optB88-vdW is close kin to rev-vdW-DF2, so their agreement shows little. RPBE has no dispersion, so it binds large fragments too weakly, to the slab and to each other. A star marks what is adsorbed. Energies are electronic, with no zero-point energy unless they say so. PET-MAD ran with D3 dispersion. The slab is Co36Si72, with its lowest 54 atoms held, in a cell of 1.12 nm² by 27.5 Å, with a dipole correction. Its k-mesh is 2×2 shifted for structures and 3×3 shifted for energies, which are extrapolated from a Gaussian smearing of 0.2 eV. Each energy had a search for lower electronic states. rev-vdW-DF2's also tested for a magnet, and the other methods have spin only where it found one. In a bond or a structure the slab's atoms are marked (s) and the layer's (l), and z is from the slab's highest atom under the layer alone. Atoms count as bonded within 1.22 times the sum of their covalent radii plus 0.1 Å, and hollows of different stacking aren't told apart. Wavenumbers are with the slab held still, so by the reduced mass the stretch of a bond to one of its atoms is too low, by up to about half where that atom is much the lighter. The layer is held still too, so the stretch of a heavy atom's bond to one of its light atoms can be several times too low. The layer's copies are spectators, and whatever the equation names is added to them. Every structure has that same count, which stay whole on the slab but are arranged anew, and its energy is taken against the layer alone, as its own search arranged it, which needn't be the lowest way. What is added can squeeze the spectators into the rest of a small cell, which can cost more than on a wide face at this coverage. Only a metal atom that is added, bare or in a complex, may bond to spectators, and not if one of its ligands is their like. Any other bond to one counts as another species, and so as another step. Whether such a layer would form, or last at a process's temperature, isn't tested here.", "the_layer_alone_in_rev-vdW-DF2": {"copies_by_their_bonds": {"H to 1 Co and 1 Si": 9, "H to 1 Si": 3}}, "known_errors": ["Against 9 binding energies of H, O and small molecules on Ru, Rh and Ir, derived from measurements, the mean absolute error was 0.33 eV (29% of the mean size) in rev-vdW-DF2, 0.49 (43%) in r²SCAN+rVV10, 0.33 (29%) in optB88-vdW and 0.29 (25%) in RPBE. In rev-vdW-DF2, all of them were too strong. RPBE's error is mostly that of NH₃ and two alkanes, which it binds too weakly or not at all. In rev-vdW-DF2, 7 differences between them of over 0.2 eV (0.61 on average) were 25% off, and 100% had the right sign. So rev-vdW-DF2 missed our pass mark (0.2 eV and 25%, with differences under 50% off and 85% right in sign). Trends between faces are barely tested. No measured case had a halogen, a precursor or a large ligand, or was on Mo or a compound.", "That check is of clean faces. Among spectators only two values were checked, water's binding among O on Ru and CO's barrier to burning among O on Rh (with 0.44 of a layer, against the measured 0.5), and the mean absolute error was 0.18 eV (20% of the mean size) in rev-vdW-DF2, 0.33 (37%) in r²SCAN+rVV10, 0.18 (21%) in optB88-vdW and 0.27 (30%) in RPBE. These are too few for a pass.", "A lower arrangement may exist. A fragment that is no step's reactant has seldom had such a start.", "Of 161 random states and tops on covered faces, a search twice as long from another seed found one lower by over 0.1 eV for 29 (18%), by 1.12 eV at most, and only a higher one for 25. It found one for 1 of the 2 that had none.", "In 14 random cases with no spin in the narrower cells, VASP's r²SCAN+rVV10 gave the saddles' heights over their two ends within 0.008 eV of this program's on average (1.0% of their mean size), and 0.04 eV at worst."], "search": "The learned potential PET-MAD relaxed 65 starts, and then 32 changes to the lowest. Some were set aside, as it broke up (5 starts). Another learned potential relaxed the lowest again. DFT relaxed 4 of the proposed structures.", "reaction": "HCl(g) → HCl*", "its_energy_eV": {"covered": {"rev-vdW-DF2": -0.25, "r²SCAN+rVV10": -0.26, "optB88-vdW": -0.29, "RPBE": 0.02, "range": "0.31 eV, 151% of their mean size (0.04 eV without RPBE)", "signs": "too near zero to tell"}, "clean": {"rev-vdW-DF2": -0.22, "r²SCAN+rVV10": -0.22, "optB88-vdW": -0.25, "RPBE": 0.0}}, "rise_from_the_clean_face_eV": {"rev-vdW-DF2": -0.03, "r²SCAN+rVV10": -0.04, "optB88-vdW": -0.04, "RPBE": 0.02, "range": "0.06 eV, of values near zero (0.01 eV without RPBE)", "signs": "too near zero to tell"}, "in_rev-vdW-DF2": {"bonded": "it lies clear of the slab", "bonded_on_the_clean_face": "no bond to the slab", "bonds_to_the_slab_Å": "none, and the nearest contact is 2.81 Å", "own_bonds_Å": {"Cl1–H2": 1.31}, "bader_charge_e": -0.04, "bader_charges_e": {"Cl1": -0.33, "H2": 0.29}, "work_function_eV": {"the_layer_alone": 4.57, "with_it": 4.82}, "wavenumbers_cm-1": "20 43 71 362 388 2533", "to_the_nearest_spectators_Å": ["H2–H(l) 1.67", "H2–H(l) 2.92", "Cl1–H(l) 3.19"], "structure_Å": "Cl1 0.00 0.00 3.11; H2 1.09 0.25 2.42; H(l) 2.46 0.51 1.50; H(l) 1.84 -1.98 0.69; H(l) -0.69 -1.99 0.71"}, "run_times": ["a search for a fragment's layers with the learned potential PET-MAD (134 atoms): 1,707 s on 16 vCPUs (AMD EPYC).", "anneals by molecular dynamics, and relaxations with a learned potential, and not DFT (120 atoms): 94 s on one shared H100.", "relaxations with a learned potential, and not DFT, 2 runs (120 to 122 atoms): 1 s each on one shared H100.", "rev-vdW-DF2 relaxation of a slab in our DFT code, 9 runs (120 to 122 atoms): 44 to 350 s each on 16 vCPUs (AMD EPYC, Intel Xeon).", "rev-vdW-DF2 single point on a slab in our DFT code, with a search for lower electronic states, 4 runs (120 to 122 atoms): 33 to 420 s each on 16 vCPUs (AMD EPYC, Intel Xeon).", "a search for a fragment's poses with the learned potential PET-MAD (110 atoms): 267 s on 16 vCPUs (AMD EPYC).", "a search for a fragment's poses among spectators with the learned potential PET-MAD (122 atoms): 444 s on 16 vCPUs (Intel Xeon).", "r²SCAN+rVV10 single point on a slab in our DFT code, with a search for lower electronic states, 2 runs (120 to 122 atoms): 138 to 179 s each on 16 vCPUs (AMD EPYC).", "optB88-vdW single point on a slab in our DFT code, with a search for lower electronic states, 2 runs (120 to 122 atoms): 64 to 75 s each on 16 vCPUs (AMD EPYC, Intel Xeon).", "RPBE single point on a slab in our DFT code, with a search for lower electronic states, 2 runs (120 to 122 atoms): 36 to 42 s each on 16 vCPUs (AMD EPYC).", "rev-vdW-DF2 force constants of an adsorbate by finite differences in our DFT code (122 atoms): 326 s on 16 vCPUs (Intel Xeon)."]}